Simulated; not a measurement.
{"formula": "Ag2GaBS4", "space_group": "I-4", "property": "Seebeck coefficient against doping and temperature", "of": {"carriers": "holes"}, "method": {"name": "Boltzmann equation at a constant relaxation time, on r²SCAN's bands with spin–orbit coupling", "program": "The DFT code and BoltzTraP2 26.3.1"}, "notes": ["BoltzTraP2 interpolated the bands from 220 k-points that symmetry leaves distinct, and misses further points near the edges by about 1 meV.", "Each mass is that of one parabolic band with as many holes and the same conductivity or Seebeck coefficient.", "The values without an axis are for grains of all orientations side by side.", "While one sign of carrier conducts, the coefficient depends on how the relaxation time changes with energy, and not on its length. The second set of values has scattering in proportion to the density of states, which in doped crystals missed measurements by more, nearly always falling short, and sometimes had the wrong sign.", "Doping only moves the Fermi level in the static crystal's bands, which is crude at 10²¹ per cm³. Phonon drag and polarons are left out, and whether the crystal can be so doped or so heated isn't calculated.", "The remaining notes are on the crystal's structure and ground state.", "r²SCAN puts Cu's and Ag's filled d levels too high, so such a compound's gap is typically 0.6 to 1.1 eV too narrow, and can close."], "caution": "Some of these results are doubtful; see the notes after them.", "values": {"net_doping_per_cm3": [1e+18, 1e+19, 1e+20, 1e+21], "seebeck_coefficient_microvolt_per_K": {"300 K": [612, 415, 230, 103], "600 K": [736, 538, 343, 169], "900 K": [788, 590, 392, 201]}, "seebeck_coefficient_with_scattering_by_density_of_states_microvolt_per_K": {"300 K": [517, 321, 142, 24], "600 K": [640, 442, 250, 98], "900 K": [716, 518, 323, 150]}, "seebeck_coefficient_by_axis_microvolt_per_K": {"a": {"300 K": [617, 420, 235, 107], "600 K": [740, 542, 347, 170], "900 K": [788, 590, 393, 200]}, "c": {"300 K": [586, 389, 200, 71], "600 K": [711, 513, 319, 161], "900 K": [782, 584, 388, 207]}}, "conductivity_over_relaxation_time_1e18_per_ohm_m_s": {"300 K": [0.027, 0.27, 2.5, 19], "600 K": [0.02, 0.2, 1.9, 17], "900 K": [0.016, 0.16, 1.6, 15]}, "conductivity_over_relaxation_time_by_axis_1e18_per_ohm_m_s": {"a": {"300 K": [0.033, 0.33, 3.2, 26], "600 K": [0.026, 0.26, 2.5, 22], "900 K": [0.021, 0.21, 2.1, 19]}, "c": {"300 K": [0.014, 0.14, 1.2, 6.5], "600 K": [0.0079, 0.079, 0.76, 5.8], "900 K": [0.006, 0.06, 0.59, 5.3]}}, "fermi_level_below_the_valence_band_top_eV": {"300 K": [-0.11, -0.05, 0.01, 0.11], "600 K": [-0.3, -0.18, -0.06, 0.08], "900 K": [-0.52, -0.34, -0.16, 0.04]}, "conductivity_mass_in_electron_masses": {"300 K": [1.1, 1.1, 1.1, 1.5], "600 K": [1.4, 1.4, 1.5, 1.7], "900 K": [1.7, 1.7, 1.8, 1.9]}, "seebeck_mass_in_electron_masses": {"300 K": [2.5, 2.5, 2.7, 3.7], "600 K": [3.3, 3.3, 3.3, 3.6], "900 K": [3.3, 3.3, 3.3, 3.2]}, "highest_power_factor_over_relaxation_time_1e10_W_per_m_K2_s": {"300 K": 20, "600 K": 48, "900 K": 60}, "doping_at_that_power_factor_per_cm3": {"300 K": 1e+21, "600 K": 1e+21, "900 K": 1e+21}, "seebeck_coefficient_at_that_power_factor_microvolt_per_K": {"300 K": 103, "600 K": 169, "900 K": 201}, "gap_of_these_bands_eV": 2.09}, "structure": {"cell": {"a": 5.611, "c": 9.543}, "sites": [["Ag", "2a", 0, 0, 0], ["Ag", "2c", 0, 0.5, 0.25], ["Ga", "2b", 0, 0, 0.5], ["B", "2d", 0, 0.5, 0.75], ["S", "8g", 0.1853, 0.2802, 0.637]], "relaxed_in": "r²SCAN", "starting_structure": "a calculated one from the Alexandria database"}, "ground_state": {"method": "r²SCAN", "program": "dft", "energy_above_hull_meV_per_atom": 20, "magnetic_order": "none"}, "notes_on_the_results": {"notes": ["The bands have a gap of 2.09 eV, against a gap of 2.11 eV without spin–orbit coupling.", "Within 0.3 eV of their top, the valence bands have maxima at a point near k = (0.58, 0.04, 0) (4 valleys, with one spin), at a point near k = (0.58, 0.02, 0.01) (4 valleys, with one spin, 0.02 eV lower) and at Γ (one valley, 0.16 eV lower). Here k is in the reciprocal axes of the conventional cell. Valleys with a barrier of under 15 meV between them count as one. Where the coupling parts the spins, a valley that is named for a point may lie beside it.", "The highest power factor is sought among the dopings of 10¹⁷ to 10²¹ per cm³ that give the coefficient the carriers' own sign, and leave the Fermi level within 0.5 eV of the gap. At 300, 600 and 900 K it is still rising at one of those limits."], "on_the_method": {"known_error": "In our only tests with gaps over 1 eV in r²SCAN, on three oxides and TiCoSb, whose gaps reach 2.2 eV, it fell short of all 14 measured coefficients, typically by a third."}}, "run_times": {"this_property": ["r²SCAN+SOC single point with band energies, 3 runs (8 atoms, 4×4×4 k-mesh): from 11 s (bands at 50 k-points) to 21 s (bands at 171 k-points) on 16 vCPUs (AMD EPYC), summing to 51 s.", "BoltzTraP2, band interpolation and Boltzmann transport (8 atoms, 12 bands, 220 irreducible k-points): 5 s on 4 vCPUs (AMD EPYC).", "BoltzTraP2, band interpolation and search for valleys (8 atoms, 12 bands, 220 irreducible k-points): 2 s on 4 vCPUs (AMD EPYC).", "Together these used 14 vCPU-minutes."]}}